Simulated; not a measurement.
{"formula": "AuNbS3", "space_group": "Cmcm", "property": "band gap", "method": {"name": "HSE06, without phonons or spin–orbit coupling, but for the values that name the coupling", "program": "dft", "known_error": "In our tests on 27 semiconductors to which it gave under 1 eV, HSE06 missed the measured gap by 0.2 eV on average."}, "notes": ["HSE06's band edges were sought on its k-mesh, at points where the ground state's bands lie at or near their edges, and where its own levels pointed to a narrower gap. So a place that symmetry doesn't fix is usually taken from those bands, and is only rough.", "The change that spin–orbit coupling makes to the gap is from HSE06 made self-consistent with it.", "Coordinates of k are in the reciprocal axes of the conventional cell."], "caution": "The crystal's structure or ground state is in some doubt; see the notes after the results.", "structure": {"cell": {"a": 3.397, "b": 14.357, "c": 7.658}, "sites": [["Au", "4a", 0, 0, 0], ["Nb", "4c", 0, 0.2657, 0.25], ["S", "4c", 0, 0.9039, 0.25], ["S", "8f", 0, 0.3235, 0.5728]], "relaxed_in": "r²SCAN", "starting_structure": "a calculated one from the Alexandria database"}, "values": {"band_gap_eV": 0.25, "gap_type": "indirect", "valence_top_at": "zone-boundary point k = (0, 1, 0)", "conduction_bottom_at": "near k = (0, 0.21, 0)", "least_direct_gap_eV": 0.5, "least_direct_gap_at": "zone-boundary point k = (0, 1, 0)", "band_gap_with_spin_orbit_eV": 0.24, "least_direct_gap_with_spin_orbit_eV": 0.47}, "ground_state": {"method": "r²SCAN", "program": "dft", "energy_above_hull_meV_per_atom": 53, "band_gap_eV": 0.0, "band_gap_with_spin_orbit_eV": 0.0, "magnetic_order": "none"}, "notes_on_the_results": {"notes": ["The remaining notes are on the crystal's structure and ground state.", "The ground state's bands, in r²SCAN, touch or overlap only slightly, and that functional can close a real gap."]}, "run_times": {"this_property": ["HSE06 single point with band energies, 4 runs (10 atoms): from 8 s (60 k-points, bands at 1 k-point) to 20 s (80 k-points, bands at 4 k-points) on 16 vCPUs (AMD EPYC), summing to 66 s.", "HSE06 single point, 2 runs (10 atoms): 15 s (60 k-points) and 16 s (80 k-points) on 16 vCPUs.", "HSE06+SOC single point with band energies, 2 runs (10 atoms, 60 k-points): 96 s (bands at 1 k-point) and 1.9 min (bands at 5 k-points) on 16 vCPUs.", "Together these used 82 vCPU-minutes."]}}